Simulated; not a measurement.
{"formula": "CuAuF5", "space_group": "C2/c", "property": "effective masses", "method": {"name": "r²SCAN+rVV10 without spin–orbit coupling or phonons, as the bare bands' conductivity masses, averaged over each edge's carriers at 300 K", "program": "The DFT code and BoltzTraP2 26.3.1"}, "notes": ["A carrier's mass is the harmonic mean over directions.", "The distance to the next band is the least at one k-point, among the states within 0.1 eV of the edge.", "The moments are held in their order, which a real crystal may have lost at 300 K. Another order, even of nearly the same energy, can halve or double a heavy mass.", "The remaining notes are on the crystal's structure and ground state.", "Without a U, the gap in r²SCAN+rVV10 of a compound with moments on an open d shell can be several times too narrow.", "r²SCAN+rVV10 can choose the wrong magnetic order, or give one to a crystal that really has none."], "caution": "Some of these results are doubtful; see the notes after them.", "values": {"electron_mass_mₑ": 11, "electron_masses_by_direction_mₑ": {"at 11° from [101]": 7.4, "along b": 8.2, "at 13° from [10−1]": 50}, "electron_density_of_states_mass_mₑ": 15, "effective_density_of_conduction_states_at_300_K_per_cm3": 1.5e+21, "distance_to_the_next_conduction_band_of_its_spin_eV": 0.0, "hole_mass_mₑ": 9.6, "hole_masses_by_direction_mₑ": {"at 7° from [101]": 5.8, "along b": 8.9, "at 5° from [10−1]": 38}, "hole_density_of_states_mass_mₑ": 12, "effective_density_of_valence_states_at_300_K_per_cm3": 1e+21, "distance_to_the_next_valence_band_of_its_spin_eV": 0.0}, "structure": {"cell": {"a": 6.712, "b": 7.889, "c": 6.887, "beta": 92.76}, "sites": [["Cu", "4a", 0, 0, 0], ["Au", "4e", 0, 0.3803, 0.25], ["F", "4e", 0, 0.9003, 0.25], ["F", "8f", 0.127, 0.1934, 0.3938], ["F", "8f", 0.152, 0.448, 0.8937]], "relaxed_in": "r²SCAN+rVV10", "starting_structure": "a calculated one from the Alexandria database"}, "ground_state": {"method": "r²SCAN+rVV10", "program": "dft", "energy_above_hull_meV_per_atom": 59, "magnetic_order": "antiferromagnetic"}, "notes_on_the_results": {"notes": ["The gap of these bands, 1.52 eV, is well under HSE06's, 3.91, but HSE06 can overstate the gaps of such compounds, so either may be the nearer.", "The magnetic cell is twice as large as the crystal's primitive cell. That folds the bands, so the next band can be the same one, brought from another wavevector.", "The remaining notes are on the crystal's structure and ground state.", "Another structure of this formula, a measured one (COD 1510115) in space group P-1, lies 56 meV per atom below the crystal."], "on_the_method": {"known_error": "We have no test on magnets or on bands as narrow as its electrons' and holes', whose masses depend strongly on the functional, and whose real carriers often hop as small polarons."}}, "run_times": {"this_property": ["r²SCAN+rVV10 single point with band energies, 8 runs (28 atoms, 108 k-points, spin-polarised): from 24 s (bands at 2 k-points) to 1.7 min (bands at 160 k-points) on 16 vCPUs (AMD EPYC), summing to 9.8 min.", "BoltzTraP2, band interpolation and Boltzmann transport (28 atoms, 16 bands, 556 irreducible k-points): 8 s on 4 vCPUs (AMD EPYC).", "Together these used 2.6 vCPU-hours."]}}